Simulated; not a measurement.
{"formula": "Al2SiTe", "space_group": "I-42d", "property": "point defect", "of": {"defect": "Mg on Al's site"}, "method": {"name": "HSE06 supercell at one k-point, with the atoms held where r²SCAN+rVV10 left them after a search in PBEsol, and corrected for its size", "program": "VASP 6.6.1, with our DFT code for the band gap and the permittivities, and pydefect 0.10.1 for the correction", "known_error": "Only two deep acceptors' levels were checked, which were 0.06 and 0.13 eV deeper than measured; it binds localised holes less deeply than our study in r²SCAN, by up to 2 eV in the widest gaps."}, "notes": ["Charges from +1 to −1 were calculated, in a supercell of 48 atoms whose images lie 11.1 Å apart. There, at one mean-value k-point, away from Γ, VASP relaxed nine defect structures with PBEsol, and then, with r²SCAN+rVV10, the best at each charge that the defect held. A relaxation stops, often at its first step in the second functional, once it is predicted to gain under 4 meV more in the first or 8 meV in the second, and that gain is counted. One that runs out of steps may have up to 50 meV left. The size correction (after Kumagai and Oba) uses a static permittivity of 11.5 to 12.1 by axis.", "Only the nearest neighbours are listed, so longer bonds may be left out.", "The remaining notes are on the crystal's structure and ground state.", "The gap in r²SCAN+rVV10 is typically 20 to 30% too narrow, by our tests.", "With spin–orbit coupling a gap in r²SCAN+rVV10 is usually too narrow, so it needn't be nearer the real one than the gap without."], "values": {"host_band_gap_eV": 1.58, "stable_charges": [0, -1], "further_charges_may_be_stable": true, "transition_levels": [{"charges": "0/-1", "above_valence_band_eV": 0.52, "below_conduction_band_eV": 1.07}]}, "structure": {"cell": {"a": 5.941, "c": 11.883}, "sites": [["Al", "8d", 0.2047, 0.25, 0.125], ["Si", "4a", 0, 0, 0], ["Te", "4b", 0, 0, 0.5]], "relaxed_in": "r²SCAN+rVV10", "starting_structure": "a calculated one from the Alexandria database"}, "ground_state": {"method": "r²SCAN+rVV10", "program": "our DFT code", "energy_above_hull_meV_per_atom": 41, "magnetic_order": "none"}, "notes_on_the_results": {"notes": ["VASP then ran HSE06 on three of the defect's structures and on the perfect cell, with the atoms held. Those are the states that were stable in r²SCAN or might become so, and the hybrid hasn't tested any other charge. The valence-band top is the perfect cell's highest level, moved by r²SCAN's step from its k-point to the true top, and the gap of 1.6 eV is HSE06's by our DFT code. These values leave out spin–orbit coupling, which narrows the ground state's gap by 0.12 eV.", "As the Fermi level rises through the gap, the defect's charge goes from 0 to −1. (0/−1) lies 0.52 eV above the valence-band top and 1.07 eV below the conduction-band bottom. No positive state was found to be stable in the gap (but no starting structure put a second hole into the first one's distortion).", "Counting from the valence-band top, the study from r²SCAN+rVV10's energies, in the same gap, has (0/−1) at 0.52 eV. That study's energy at a charge of 0 isn't plain r²SCAN's, whose self-interaction tends to spread a carrier. The trapped hole's energy is taken from its orbital, as calculated in the same structure without that carrier.", "At a charge of −1, it has 2 Si at 2.54 Å and 2 Te at 2.82 Å, where Al had 2 Si at 2.43 Å and 2 Te at 2.74 Å. At a charge of 0, with one unpaired electron and 54% of the atoms' spin on two Si, it has 2 Si at 2.56 to 2.67 Å and 2 Te at 2.80 Å, where Al had 2 Si at 2.43 Å and 2 Te at 2.74 Å.", "With self-interaction taken out, the study in r²SCAN traps a hole 0.52 eV from the valence-band top, at a charge of 0. Methods can differ by half an eV or more on such a carrier, even on one structure."]}, "run_times": {"this_property": ["Our DFT code, r²SCAN single point, 2 runs (8 atoms): 4 s (75 k-points) and 9 s (200 k-points) on 4 vCPUs.", "Our DFT code, r²SCAN single point with band energies, 3 runs (8 atoms, 75 k-points): from 5 s (bands at 6 k-points) to 8 s (bands at 22 k-points) on 4 vCPUs, summing to 20 s.", "Our DFT code, HSE06 single point with band energies (8 atoms, 75 k-points, bands at 3 k-points): 58 s on 16 vCPUs (AMD EPYC).", "Our DFT code, r²SCAN single point with band energies (8 atoms, 5×5×5 k-mesh, bands at 4 k-points): 7 s on 4 vCPUs (AMD EPYC).", "Our DFT code, r²SCAN DFPT Γ-point phonons, permittivity and Born charges with their ground state (8 atoms, 147 k-points, 8×8×8 k-mesh for the density and further k-points of its own for the field's response): 28 s on 16 vCPUs (AMD EPYC).", "pydefect, finite-size charge corrections, 12 runs: 2 to 3 s each on 4 vCPUs, summing to 25 s.", "Its runs, timed or not, include those on the perfect crystal, and the semilocal search for the defect's structures."]}}